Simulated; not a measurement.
{"formula": "KOs2O6", "space_group": "Fd-3m", "property": "sound speeds, the Debye temperature, and rough estimates of the thermal conductivity", "method": {"name": "Christoffel's equation for sound, starting from the crystal as relaxed in AM05", "program": "VASP 6.6.1", "run_in": "AM05", "by_quantity": ["Debye temperature, longitudinal speed of sound, transverse speed of sound: AM05, from the elastic constants"], "in_general": "The elastic constants, from strained cells in the ground state's own method, give the speeds and the Debye temperature. Cahill's model gives the conductivity of a glass, and Slack's formula a rough one for the crystal, with no scattering calculated and the anharmonicity guessed from Poisson's ratio. In our test on 51 measured crystals, with r²SCAN's elastic constants, Slack's was typically off by a factor of 2.6, either way. The ground state's own program gives the stresses. Our own scripts fit the elastic constants to them, and apply the published formulas."}, "caution": "Some of these results are doubtful; see the notes after them.", "structure": {"origin_choice": 2, "cell": {"a": 10.107}, "sites": [["K", "8a", 0.125, 0.125, 0.125], ["Os", "16d", 0.5, 0.5, 0.5], ["O", "48f", 0.4352, 0.125, 0.125]], "relaxed_in": "AM05", "starting_structure": "a measured one from the Crystallography Open Database"}, "values": {"longitudinal_sound_speed_of_a_polycrystal_in_km/s": 6.16, "shear_sound_speed_of_a_polycrystal_in_km/s": 3.59, "Debye_mean_of_the_sound_speeds_in_km/s": 3.97, "highest_sound_speed_in_any_direction_in_km/s": 6.38, "lowest_sound_speed_in_any_direction_in_km/s": 3.21, "acoustic_impedance_of_a_polycrystal_in_MRayl": 40.9, "Debye_temperature_from_the_elastic_constants_in_K": 486, "least_lattice_thermal_conductivity_at_300_K_by_Cahill's_model_in_W/(m_K)": 1.07, "lattice_thermal_conductivity_at_300_K_by_Slack's_formula_in_W/(m_K)": null}, "notes_on_the_results": {"notes": ["Sound, from the elastic constants by VASP's AM05: in a polycrystal 6.16 km/s lengthwise and 3.59 in shear, from a bulk modulus of 138 GPa, a shear modulus of 85.4 GPa and a density of 6.63 g/cm³. Its acoustic impedance is 40.9 MRayl.", "The three waves' speeds in km/s are 5.87, 3.87 and 3.87 along a. Over all directions they range from 3.21 to 6.38.", "Debye temperature: 486 K, from a mean speed of 3.97 km/s, which is over the single crystal's directions and weights the slowest waves most.", "Cahill's model gives 1.07 W/(m K) at 300 K for the conductivity that its lattice would have as a glass, which is roughly the least that it could have.", "In AM05 it is a metal, whose electrons carry and scatter heat, so Slack's estimate is left out.", "A strain moves atoms by up to 0.07 Å, so a constant may depend on the strain's size."]}, "run_times": {"this_calculation": ["The learned potential PET-OMat, finite-difference Hessian to precondition DFT's relaxation, 3 runs (18 atoms): 10 to 12 s each on 4 vCPUs (AMD EPYC), summing to 34 s.", "VASP, AM05 relaxation in a fixed cell for the elastic constants, 3 runs (18 atoms, 8×8×8 k-mesh): from 1.8 min (1 step) to 19 min (6 steps) on 32 vCPUs (AMD EPYC), summing to 39 min.", "VASP, AM05 single point for the elastic constants (18 atoms, 8×8×8 k-mesh): 90 s on 32 vCPUs (AMD EPYC).", "Together these used 22 vCPU-hours."]}}